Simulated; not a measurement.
{"property": "core-level binding energies and their shifts (XPS)", "surface": "bare cubic TaN(100), distorted", "species": "HCOOH (formic acid), after a reaction on the surface. It is split into CHO2 (bonded to the surface's Ta) and H (bonded to the surface's N). Within the adsorbate 1 O–H bond opened.", "series": ["Core levels of the products of the adsorption of the carboxylic acids, RCOOH, on bare cubic TaN(100), distorted, changing the group R", "Core levels of the products of the adsorption of HCOOH on the bare (100) faces of cubic nitrides and carbides, changing the compound"], "slab": "The slab was cut from the bulk crystal, with 3 atomic layers. The lowest is held at the bulk's places. The best arrangements from annealing with the learned potential PET-MAD-S were at most 0.01 eV lower in DFT. Here its cell has 48 Ta, 48 N, 2 O, C and 2 H in all, on 1.54 nm², which makes 0.65 of the added species per nm². Real cubic TaN has vacancies. This perfect, thin slab distorts, which lifts one top N in four and lowers the energy by about 0.17 eV for each top Ta. That pattern is this cell's, not a measured one, and an adsorbate can change it. The clean face is metastable, as a rearranged form of a slab of 64 atoms lies about 0.9 eV lower in r²SCAN+rVV10.", "definition": "A binding energy is the energy that takes one electron out of that atom's core shell, with the other electrons relaxed and the nuclei held, as in the main line of an X-ray photoelectron spectrum (XPS). It counts from the Fermi level. For a shift from a gas, the clean face's work function is added. A shift is this line less the other, so that a positive one is a higher binding energy. Its initial-state part is the change in the depth of the shell's Kohn–Sham level without a hole, and its final-state part is the rest, which is negative where the hole is better screened. Satellites, multiplets and vibrations are left out.", "method": "Plane-wave PAW DFT in VASP 6.6.1, in r²SCAN, RPBE and PBEsol, all on that one structure, with a cutoff of 450 eV, real-space projectors, Gaussian smearing of 0.15 eV, a Γ-centred 3×3 mesh, and the Coulomb kernel cut off across the vacuum. The PAW files are Ta_pv, N_GW, O, C and H. Each energy is the difference of two self-consistent total energies, with and without the hole (ΔSCF). The hole is spherical and has no spin, and the rest of the core is frozen. The runs have no spin. The electron goes to the Fermi level. Our own classical correction, for a charge and its mirror image with the calculated dipole, takes out the repulsion of the hole's periodic images. Charges are Bader's, from critic2, and count the hole's own. They're only a rough guide to a shift, since a hole makes its atom's basin swell, and the border between two atoms of one element moves easily. So a species' gain of Bader electrons overstates what the hole draws from the slab, most of all where its atom is bonded to the surface. A bond here is a distance within about 0.4 Å of the sum of two covalent radii.", "scale": "The calculation gives only differences, so each functional is made to match one measured line of each element, which no shift depends on: O 1s at 539.9 eV in H2O gas (as given by Ozaki et al., 2016); C 1s at 290.84 eV in CH4 gas (as given by Wang and Chong, 2025); Ta 4f7/2 at 21.6 eV from the Fermi level in tantalum (as given by the X-Ray Data Booklet); N 1s at 405.52 eV in NH3 gas (as given by Jana and Herbert, 2023).", "known_errors": "Our lab check was on faces of metals, clean and with atoms or small molecules. r²SCAN missed 19 measured shifts of the substrate's own top atoms by 0.07 eV on average, or 20% of their mean size (RPBE by 0.06 eV and PBEsol by 0.06 eV), and by 0.1 at most, and had the right sign in 15 of the 15 of 0.2 eV or more. It missed 34 binding energies by 0.20 eV on average, or 0.05% (RPBE by 0.26 eV and PBEsol by 0.27 eV), and by 0.7 at most. In a change of those from one species or surface to another it missed by 0.29 eV, or 23% of the changes' mean size. That met our own marks. It had no case like this one, with such a species on this sort of substrate, so these values' errors may be larger. The scale of Ta is set in a metallic crystal, and carries over to other materials less well. On such scales r²SCAN's binding energies of gases were off from measurements by -0.1 to +0.1 eV for Sn, -1.2 to -0.3 eV for Ti, -1.1 to -0.3 eV for Cr, +0.3 to +0.4 eV for Fe and +0.2 to +0.9 eV for Co (at most 0.3%), and no other element was tested. A distance between such a line and another element's has that error too, and shifts between like compounds should be surer. On the molecules by which we chose the PAW files, r²SCAN's shifts differed on average from those of all-electron PySCF, whose whole core relaxes, by 0.03 eV for O (2%; 8 molecules; 0.05 eV in the final-state part alone), 0.05 eV for C (1%; 10 molecules; 0.03 eV in the final-state part alone), 0.19 eV for Ta (6%; 3 molecules; 0.07 eV in the final-state part alone) and 0.04 eV for N (1%; 8 molecules; 0.02 eV in the final-state part alone). In tests on Al, Cu or Ru, a line moved by 0.02 eV on average and 0.07 at most with the holes twice as far apart, at the same coverage (6 holes, in PBEsol); by 0.01 eV on average and 0.02 at most with a finer k-mesh (6 holes, in PBEsol); by 0.04 eV on average and 0.14 at most with a cutoff of 600 eV and exact projectors (6 holes, in r²SCAN). At the top of a tall species the holes' distance moved one by 0.11 eV. No thicker slab of a metal was tested. No shift of a surface species from a free molecule was checked against measurements, and such a one also has the error of the face's vacuum level. The lines are for this coverage, and include the field of the species in the other cells. In three PBEsol tests outside metals, a quarter of the coverage moved a line by 0.14 to 0.37 eV, or 14 to 27% of the species' change to the vacuum level. A line also depends on its structure: bonds 0.02 Å shorter moved one molecule's Hf 4f by 0.22 eV.", "substrate": {"about": "Its own lines are of a hole in a supercell of 128 atoms of the bulk crystal, at the slab's calculated lattice. The scales' crystals have lattices of their own, so even a pure metal's line can differ a little from the one that sets its scale.", "doubt": "Ta's levels in the clean slab's middle lie 0.8 eV higher than the bulk's, from the Fermi level in r²SCAN. So the slab is probably too thin, or too distorted, and its lines and shifts may be off by as much.", "binding_energy_eV": {"Ta 4f7/2": {"r²SCAN": 24.02, "RPBE": 23.92, "PBEsol": 23.89}, "N 1s": {"r²SCAN": 398.42, "RPBE": 398.45, "PBEsol": 398.64}}, "clean_face's_work_function_eV": {"r²SCAN": 3.28, "RPBE": 3.18, "PBEsol": 3.49}, "work_function_with_the_species_in_r²SCAN_eV": 3.04}, "lines": [{"line": "O 1s", "atom": "O1", "which_is": "O in CHO2, bonded to C, and to Ta of the surface", "atoms_like_it_with_itself": 2, "bond_lengths_ang": {"C": [1.26], "surface Ta": [2.15]}, "height_over_the_clean_face's_outermost_heavy_atom_ang": 1.5, "binding_energy_eV": {"r²SCAN": 532.63, "RPBE": 532.48, "PBEsol": 532.59}, "shifts": [{"from": "free HCOOH's O bonded to C", "eV": {"r²SCAN": -2.97, "RPBE": -3.13, "PBEsol": -2.88}, "initial-state_part_in_r²SCAN_eV": 0.63, "final-state_part_in_r²SCAN_eV": -3.6}], "in_r²SCAN": {"bader_charge_without_and_with_the_hole_e": [-1.24, -0.76], "species'_gain_of_bader_electrons_with_the_hole": 0.7, "correction_for_the_hole's_images_already_included_eV": 0.0}}, {"line": "C 1s", "atom": "C2", "which_is": "C in CHO2, bonded to H and 2 O", "atoms_like_it_with_itself": 1, "bond_lengths_ang": {"H": [1.1], "O": [1.26, 1.26]}, "height_over_the_clean_face's_outermost_heavy_atom_ang": 2.1, "binding_energy_eV": {"r²SCAN": 287.56, "RPBE": 287.33, "PBEsol": 287.44}, "shifts": [{"from": "free HCOOH's C bonded to H and 2 O", "eV": {"r²SCAN": -4.89, "RPBE": -4.92, "PBEsol": -4.66}, "initial-state_part_in_r²SCAN_eV": 0.22, "final-state_part_in_r²SCAN_eV": -5.11}], "in_r²SCAN": {"bader_charge_without_and_with_the_hole_e": [1.65, 0.36], "species'_gain_of_bader_electrons_with_the_hole": 1.06, "correction_for_the_hole's_images_already_included_eV": 0.0}}, {"line": "Ta 4f7/2", "atom": "Ta3", "which_is": "surface Ta bonded to 5 N, and to O of the species", "atoms_like_it_with_itself": 2, "bond_lengths_ang": {"N": [2.21, 2.22, 2.23, 2.3, 2.33], "species O": [2.15]}, "height_over_the_clean_face's_outermost_heavy_atom_ang": -0.6, "binding_energy_eV": {"r²SCAN": 24.08, "RPBE": 23.91, "PBEsol": 23.87}, "shifts": [{"from": "the substrate's own line", "eV": {"r²SCAN": 0.06, "RPBE": 0.0, "PBEsol": -0.03}, "initial-state_part_in_r²SCAN_eV": -0.08, "final-state_part_in_r²SCAN_eV": 0.14}], "in_r²SCAN": {"bader_charge_without_and_with_the_hole_e": [1.9, 1.4], "correction_for_the_hole's_images_already_included_eV": 0.0}}, {"line": "N 1s", "atom": "N4", "which_is": "surface N bonded to H and 4 Ta", "atoms_like_it_with_itself": 1, "bond_lengths_ang": {"H": [1.03], "Ta": [2.25, 2.25, 2.27, 2.3]}, "height_over_the_clean_face's_outermost_heavy_atom_ang": 0.3, "binding_energy_eV": {"r²SCAN": 398.55, "RPBE": 398.57, "PBEsol": 398.7}, "shifts": [{"from": "the substrate's own line", "eV": {"r²SCAN": 0.13, "RPBE": 0.12, "PBEsol": 0.06}, "initial-state_part_in_r²SCAN_eV": -0.35, "final-state_part_in_r²SCAN_eV": 0.48}], "in_r²SCAN": {"bader_charge_without_and_with_the_hole_e": [-1.55, -1.39], "correction_for_the_hole's_images_already_included_eV": 0.0}}], "agreement_of_the_functionals": {"shifts_whose_sign_they_agree_on": 2, "shifts_whose_sign_they_disagree_on": 0, "other_shifts_within_0.1_eV_of_zero_in_one_or_more": 2, "their_mean_span": "0.17 eV, or 8% of the shifts' mean size"}, "clean_face's_top_atoms'_binding_energies_in_r²SCAN_eV": ["N bonded to 5 Ta, 0.0 Å deep: 397.65", "Ta bonded to 5 N, 0.7 Å deep: 23.85", "N bonded to 5 Ta, 0.6 Å deep: 397.33"], "structure": {"about": "In Å, with z along the outward normal. The atoms with lines are numbered, and the rest of the species and the slab's nearest atoms follow.", "cell_ang": [[12.409, 0.0, 0.0], [0.0, 12.409, 0.0], [0.0, 0.0, 19.0]], "atoms": ["O1 0.00 0.00 0.00", "C2 -1.12 -0.04 0.57", "Ta3 -2.78 -0.19 -2.05", "N4 -4.27 -1.69 -1.16", "O -2.26 -0.12 0.03", "H -1.11 0.00 1.66", "H -4.22 -1.69 -0.13", "Ta 0.45 -0.03 -2.10", "N -4.23 1.47 -1.88", "N -2.72 0.07 -4.26", "N -1.14 -1.70 -2.10", "Ta -5.69 -3.10 -2.17", "Ta -2.83 -3.10 -2.16", "Ta -5.66 -0.20 -2.16", "N -1.18 1.49 -2.12", "Ta -4.18 -1.63 -4.15", "Ta -1.30 -1.62 -4.28", "N 2.04 1.45 -1.72", "N -4.23 -4.75 -1.83", "N 1.91 -1.68 -1.83", "Ta -4.39 1.45 -4.20", "N -7.39 -1.66 -1.98", "Ta -1.00 1.42 -4.29", "Ta -2.83 3.13 -2.17"]}, "run_times": ["the ground state of a slab in VASP, in PBEsol and then RPBE and then r²SCAN (101 atoms): 2,302 s on 16 vCPUs (AMD EPYC).", "a core hole of a slab in VASP, in PBEsol and then RPBE and then r²SCAN, 4 runs (101 atoms): 2,066 to 2,749 s each on 16 vCPUs (AMD EPYC)."]}